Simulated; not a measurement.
{"fragment": "RhCl(CO)2", "formula": "RhC2O2Cl", "covered_by": "Cl*, 6 in the cell, or 5.9 a nm²", "face": "RhAl(110)", "about": "Part of a network of reactions for the thermal atomic layer deposition of RhAl on itself. The slab was cut from the crystal at rev-vdW-DF2's lattice (a = 2.990 Å), and is 6.4 Å thick, with its lowest 50% of atoms held and Al and Rh outermost. In rev-vdW-DF2 it had the lowest surface energy of 8 endings of 5 low-index faces that aren't polar, each in its smallest cell, at chemical potentials midway between those of the film's equilibria with its two neighbouring solids. In rev-vdW-DF2's tests of this slab with Cl, CO and an adatom, a finer k-mesh than the energies' moved an energy of adsorption by up to 0.04 eV (2.3%), a wider cell (where the site was the same) by 0.009 eV (0.5%), and more held layers by 0.06 eV (3.7%), where the percentages are of those energies' mean size.", "method": "Plane-wave PAW DFT in our DFT code. rev-vdW-DF2 made the structures and vibrations, from starts that learned potentials proposed, and r²SCAN+rVV10, optB88-vdW and RPBE are single points on those structures. optB88-vdW is close kin to rev-vdW-DF2, so their agreement shows little. RPBE has no dispersion, so it binds large fragments too weakly, to the slab and to each other. A star marks what is adsorbed. Energies are electronic, with no zero-point energy unless they say so. PET-MAD ran with D3 dispersion. The slab is Al32Rh32, with its lowest 32 atoms held, in a cell of 1.01 nm² by 27.5 Å, with a dipole correction. Its k-mesh is 2×2 shifted for structures and 3×3 for energies, which are extrapolated from a Gaussian smearing of 0.2 eV. Each energy had a search for lower electronic states. rev-vdW-DF2's also tested for a magnet, and the other methods have spin only where it found one. In a bond or a structure the slab's atoms are marked (s) and the layer's (l), and z is from the slab's highest atom under the layer alone. Atoms count as bonded within 1.22 times the sum of their covalent radii plus 0.1 Å, and hollows of different stacking aren't told apart. Wavenumbers are with the slab held still, so by the reduced mass the stretch of a bond to one of its atoms is too low, by up to about half where that atom is much the lighter. The layer is held still too, so the stretch of a heavy atom's bond to one of its light atoms can be several times too low. The layer's copies are spectators, and whatever the equation names is added to them. Every structure has that same count, which stay whole on the slab but are arranged anew, and its energy is taken against the layer alone, as its own search arranged it, which needn't be the lowest way. What is added can squeeze the spectators into the rest of a small cell, which can cost more than on a wide face at this coverage. Only a metal atom that is added, bare or in a complex, may bond to spectators, and not if one of its ligands is their like. Any other bond to one counts as another species, and so as another step. Whether such a layer would form, or last at a process's temperature, isn't tested here.", "the_layer_alone_in_rev-vdW-DF2": {"copies_by_their_bonds": {"Cl to 1 Al and 1 Rh": 4, "Cl to 1 Al and 2 Rh": 2}}, "known_errors": ["Against 9 binding energies of H, O and small molecules on Ru, Rh and Ir, derived from measurements, the mean absolute error was 0.33 eV (29% of the mean size) in rev-vdW-DF2, 0.49 (43%) in r²SCAN+rVV10, 0.33 (29%) in optB88-vdW and 0.29 (25%) in RPBE. In rev-vdW-DF2, all of them were too strong. RPBE's error is mostly that of NH₃ and two alkanes, which it binds too weakly or not at all. In rev-vdW-DF2, 7 differences between them of over 0.2 eV (0.61 on average) were 25% off, and 100% had the right sign. So rev-vdW-DF2 missed our pass mark (0.2 eV and 25%, with differences under 50% off and 85% right in sign). Trends between faces are barely tested. No measured case had a halogen, a precursor or a large ligand, or was on Mo or a compound.", "In all 26 whole reactions that were checked against tabulated enthalpies (of metal halides, carbonyls and RuO₄), all four methods put the way from the gaseous precursor to the film too far uphill, by a mean 1.6 to 1.9 eV a molecule (47% to 57% of the mean size). Their spread doesn't show this error, and how it's shared among the steps is unknown.", "That check is of clean faces. Among spectators only two values were checked, water's binding among O on Ru and CO's barrier to burning among O on Rh (with 0.44 of a layer, against the measured 0.5), and the mean absolute error was 0.18 eV (20% of the mean size) in rev-vdW-DF2, 0.33 (37%) in r²SCAN+rVV10, 0.18 (21%) in optB88-vdW and 0.27 (30%) in RPBE. These are too few for a pass.", "A lower arrangement may exist. A fragment that is no step's reactant has seldom had such a start.", "Of 161 random states and tops on covered faces, a search twice as long from another seed found one lower by over 0.1 eV for 29 (18%), by 1.12 eV at most, and only a higher one for 25. It found one for 1 of the 2 that had none.", "In 14 random cases with no spin in the narrower cells, VASP's r²SCAN+rVV10 gave the saddles' heights over their two ends within 0.008 eV of this program's on average (1.0% of their mean size), and 0.04 eV at worst."], "search": "The learned potential PET-MAD relaxed 56 starts, and then 32 changes to the lowest. The starts brought the free molecule down onto the layer or into a hole in it, or took its poses from the clean face, so a lower form may lie behind a barrier. Some were set aside, as it bonded to a spectator (36 starts). Another learned potential relaxed the lowest again. DFT relaxed 6 of the proposed structures.", "reaction": "RhCl(CO)2(g) → RhCl(CO)2*", "its_energy_eV": {"covered": {"rev-vdW-DF2": -2.11, "r²SCAN+rVV10": -2.27, "optB88-vdW": -2.18, "RPBE": -0.21, "range": "2.06 eV, 122% of their mean size (0.16 eV without RPBE)", "signs": "agree"}, "clean": {"rev-vdW-DF2": -3.34, "r²SCAN+rVV10": -3.7, "optB88-vdW": -3.29, "RPBE": -1.86}}, "rise_from_the_clean_face_eV": {"rev-vdW-DF2": 1.23, "r²SCAN+rVV10": 1.43, "optB88-vdW": 1.1, "RPBE": 1.65, "range": "0.55 eV, 41% of their mean size (0.33 eV without RPBE)", "signs": "agree"}, "entrance": "PET-MAD pressed the molecule through the layer onto the slab and lifted it off in several ways, and DFT relaxed only the highest point of the lowest one or two, with the height of its centre held and springs that keep its bonds from stretching far, which can raise it. A point whose layer then moved by over 0.8 Å is passed over, so the easiest way in may be lower. It lay 2.0 Å from the slab, and at 0.03 eV against the free molecule in rev-vdW-DF2. So no clear barrier over the gas was seen, but the potential may hide one further in. In rev-vdW-DF2 it takes 1.9 eV/Å to hold it there, so it's on a steep slope, and the top lies elsewhere. The layer moved by up to 0.4 Å in that relaxation, so a point further in may lie higher.", "in_rev-vdW-DF2": {"bonded": "Rh to 2 Al and 2 Rh; C to 1 Rh; Cl to 1 Al and 1 Rh", "bonded_on_the_clean_face": "Rh to 1 Al and 2 Rh; C to 1 Rh (×2); Cl to 1 Al and 1 Rh", "bonds_to_the_slab_Å": {"Rh1–Al(s)": [2.42, 2.49], "Rh1–Rh(s)": [2.78, 2.98], "C4–Rh(s)": [2.09], "Cl6–Rh(s)": [2.57], "Cl6–Al(s)": [2.64]}, "own_bonds_Å": {"Rh1–C2": 1.94, "C2–O3": 1.15, "Rh1–C4": 1.97, "C4–O5": 1.17, "Rh1–Cl6": 2.54}, "bader_charge_e": -1.21, "bader_charges_e": {"Rh1": -0.37, "C2": 0.99, "O3": -1.09, "C4": 0.84, "O5": -1.07, "Cl6": -0.5}, "work_function_eV": {"the_layer_alone": 5.65, "with_it": 6.03}, "wavenumbers_cm-1": "43 63 68 96 103 120 150 165 199 223 307 352 366 398 443 459 1839 2027", "to_the_nearest_spectators_Å": ["Cl6–Cl(l) 3.35", "Cl6–Cl(l) 3.39", "Cl6–Cl(l) 3.44"], "structure_Å": "Rh1 0.00 0.00 1.75; C2 -0.13 -1.25 3.22; O3 -0.18 -2.02 4.07; C4 -1.62 1.10 1.94; O5 -2.17 1.55 2.87; Cl6 2.35 0.93 1.99; Al(s) 0.94 1.21 -0.22; Al(s) -0.85 -1.41 -0.02; Rh(s) 1.72 -1.31 -0.30; Rh(s) -1.68 1.16 -0.15; Rh(s) 3.49 1.07 -0.31; Cl(l) 1.40 4.14 1.76; Cl(l) 2.86 -2.42 1.74; Cl(l) 5.47 2.36 1.81"}, "doubts": ["Some of these results are doubtful; see the notes after them."], "notes_on_the_results": {"doubts": ["In rev-vdW-DF2 2 of 6 starts of RhCl(CO)2* didn't stay as they were. The lowest of those became Rh(CO)2* + Cl*, 0.01 eV above the given state, which may be short-lived.", "In rev-vdW-DF2 2 of 5 starts of RhCl(CO)2* on the clean face didn't stay as they were. The lowest of those became Rh(CO)2* + Cl*, 0.73 eV below the given state, which may be short-lived.", "On PET-MAD 31 of 112 starts of RhCl(CO)2* on the clean face broke up, so it may split as it lands. Its state is only the lowest that stayed whole."]}, "run_times": ["a search for a fragment's layers with the learned potential PET-MAD (80 atoms): 2,173 s on 16 vCPUs (AMD EPYC).", "anneals by molecular dynamics, and relaxations with a learned potential, and not DFT (70 atoms): 98 s on one shared H100.", "relaxations with a learned potential, and not DFT, 2 runs (70 to 76 atoms): 1 to 2 s each on one shared H100.", "rev-vdW-DF2 relaxation of a slab in our DFT code, 11 runs (70 to 76 atoms): 57 to 355 s each on 16 vCPUs (AMD EPYC, Intel Xeon).", "rev-vdW-DF2 single point on a slab in our DFT code, with a search for lower electronic states, 7 runs (70 to 76 atoms): 25 to 438 s each on 16 vCPUs (AMD EPYC, Intel Xeon).", "a search for a fragment's poses with the learned potential PET-MAD (70 atoms): 886 s on 16 vCPUs (AMD EPYC).", "a search for a fragment's poses among spectators with the learned potential PET-MAD (76 atoms): 600 s on 16 vCPUs (Intel Xeon).", "r²SCAN+rVV10 single point on a slab in our DFT code, with a search for lower electronic states, 4 runs (70 to 76 atoms): 79 to 151 s each on 16 vCPUs (AMD EPYC, Intel Xeon).", "optB88-vdW single point on a slab in our DFT code, with a search for lower electronic states, 4 runs (70 to 76 atoms): 38 to 54 s each on 16 vCPUs (AMD EPYC, Intel Xeon).", "RPBE single point on a slab in our DFT code, with a search for lower electronic states, 4 runs (70 to 76 atoms): 30 to 68 s each on 16 vCPUs (AMD EPYC, Intel Xeon).", "rev-vdW-DF2 force constants of an adsorbate by finite differences in our DFT code (76 atoms): 464 s on 16 vCPUs (AMD EPYC).", "rev-vdW-DF2 relaxation with a molecule's height held in our DFT code, with the learned potential PET-MAD choosing the steps (76 atoms): 432 s on 16 vCPUs (Intel Xeon)."]}